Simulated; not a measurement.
{"formula": "LaTaO4", "space_group": "Cmc2_1", "property": "point defect", "of": {"defect": "Ti on Ta's site"}, "method": {"name": "r²SCAN supercell at one k-point, searched from several starting structures in PBEsol, relaxed in VASP, given its energies by single points in our DFT code, corrected for its size, and set against HSE06's band edges, with VASP's changes of energy in a larger supercell of 120 atoms", "program": "VASP 6.6.1 for the supercells' structures, with our DFT code for their energies, our DFT code for the band edges and the permittivity, and pydefect 0.10.1 for the correction", "known_error": "Twenty-four acceptors' levels were 0.26 eV from measured ones on average, and mostly too deep; formation energies were 0.5 eV off for Schottky and Frenkel pairs, nearly all in halides, and a like calculation of neutral oxygen vacancies was 0.8 eV off; those tests had no larger supercell, with which 21 acceptors' error fell from 0.22 to 0.16 eV. All those tests but the oxygen vacancies' had VASP's energies for the supercells, and not our DFT code's. The cells weren't relaxed again in our DFT code, which would usually change the energies only slightly."}, "notes": ["Charges from +3 to −2 were calculated, in a supercell of 60 atoms whose images lie 9.5 Å apart. There, at one mean-value k-point, away from Γ, VASP relaxed 37 defect structures with PBEsol, and then, with r²SCAN, the best at each charge that the defect held. A relaxation stops, often at its first step in the second functional, once it is predicted to gain under 4 meV more in the first or 8 meV in the second, and that gain is counted. One that runs out of steps may have up to 50 meV left. The size correction (after Kumagai and Oba) uses a static permittivity of 27 to 67 by axis.", "Where Ti has a partly filled d or f shell, its levels are less sure, since r²SCAN misplaces such a shell.", "The remaining notes are on the crystal's structure and ground state.", "In a wide-gap oxide of Ti, V, Nb, Ta, Mo or W, the gap in r²SCAN is typically 0 to 15% below the measured edge of absorption, by our tests."], "caution": "Some of these results are doubtful; see the notes after them.", "values": {"host_band_gap_eV": 4.91, "stable_charges": [3, 1, -1, -2], "further_charges_may_be_stable": true, "transition_levels": [{"charges": "+3/+1", "above_valence_band_eV": 0.99, "below_conduction_band_eV": 3.93}, {"charges": "+1/-1", "above_valence_band_eV": 1.28, "below_conduction_band_eV": 3.64}, {"charges": "-1/-2", "above_valence_band_eV": null, "below_conduction_band_eV": null}], "formation_energy_with_fermi_level_at_valence_band_top_eV": {"+3": -1.77, "+2": -0.6, "+1": 0.2, "-1": 2.75, "-2": null}, "formation_energy_with_fermi_level_in_mid_gap_eV": 0.29, "growth_for_these_energies": {"favours_the_defect": "most", "chemical_potentials_from_elements_at_0_K_eV": {"Ti": -7.99, "Ta": -8.52}, "in_equilibrium_with": ["O₂ gas at 1000 K and 1 bar", "solid La₂Ti₂O₇ from the Materials Project"]}, "unpaired_electrons": {"+3": 0, "+1": 0, "-1": 0, "-2": 1}}, "structure": {"cell": {"a": 3.952, "b": 14.707, "c": 5.649}, "sites": [["La", "4a", 0, 0.1712, 0], ["Ta", "4a", 0, 0.4148, 0.0473], ["O", "4a", 0, 0.0865, 0.5801], ["O", "4a", 0, 0.301, 0.2536], ["O", "4a", 0, 0.3367, 0.7804], ["O", "4a", 0, 0.4692, 0.3901]], "relaxed_in": "r²SCAN", "starting_structure": "a measured one from the Crystallography Open Database"}, "ground_state": {"method": "r²SCAN", "program": "our DFT code", "energy_above_hull_meV_per_atom": 0, "magnetic_order": "none"}, "notes_on_the_results": {"notes": ["The perfect crystal gains by a distortion that a defect or a carrier set off in another calculation, so it is probably unstable at 0 K, and these numbers are for the undistorted form.", "Aligned by the mean electrostatic potential, HSE06's valence-band top lies 0.69 eV below r²SCAN's, and its conduction-band bottom 0.35 eV above r²SCAN's, whose gap is 3.87 eV with the supercell's settings. These values leave out spin–orbit coupling, which narrows the ground state's gap by 0.05 eV. Unless it is said below, a deep level stays put while those edges move, so its depth changes by that edge's shift.", "The formation energies and levels are from single points in our DFT code with r²SCAN, at the same k-point, on the structures that VASP relaxed: the perfect cell's and the defect's at charges of +3, +2, +1, 0, −1 and −2, and also as the trapped hole distorts it. The elements' energies are our DFT code's too, as the chemical potentials are. The structures, the spins, the orbitals that decide which states count, the changes in the larger supercell and the relaxation that follows a capture are VASP's. So are r²SCAN's own gap and band edges above.", "With r²SCAN, VASP also relaxed the states that are stable or nearly so in a larger supercell, of 120 atoms whose images lie 12.3 Å apart, and corrected them likewise. That changed their energies by −0.23 eV at +3, +0.13 eV at +2, −0.10 eV at +1, 0.00 eV at 0, +0.01 eV at 0 with the hole trapped, −0.02 eV at −1 and +0.03 eV at −2. The results include those changes, while the structures, the relaxation that follows a capture and any other state's energy are the first cell's. Counting from the valence-band top, the first cell alone gave (+3/+2) at 0.82 eV; (+2/+1) at 1.02 eV; (+1/−1) at 1.24 eV; (−1/−2) at 4.47 eV. Not all of that is settled.", "The level (+3/+1) takes more than one electron at once (negative U), and there the charge +2 lies 0.19 eV higher. The level (+1/−1) takes more than one electron at once (negative U), and there the charge 0 lies 0.34 eV higher with its hole self-trapped (and its self-interaction taken out). It isn't clear whether one of its orbitals shifts with a band edge from r²SCAN to HSE06, which leaves its level (−1/−2) unsettled.", "At a charge of −1, it has 6 O at 1.84 to 2.14 Å, where Ta had 6 O at 1.90 to 2.10 Å. At a charge of −2, with one unpaired electron and 45% of the atoms' spin on one Ti, it has 6 O at 1.87 to 2.14 Å, where Ta had 6 O at 1.90 to 2.10 Å. At a charge of +1, it has 6 O at 1.81 to 2.03 Å, where Ta had 6 O at 1.90 to 2.10 Å, and lies 0.4 Å off the site, and 2 O atoms have moved 0.7 to 0.8 Å off their sites. At a charge of +3, it has 6 O at 1.80 to 2.16 Å, where Ta had 6 O at 1.90 to 2.10 Å, and lies 0.6 Å off the site, and one O atom has moved 1.7 Å off its site.", "The following capture's numbers are only for information, and aren't settled, since one of its two states is never stable. At a charge of 0 the defect can capture an electron from the conduction-band bottom, which frees 3.98 eV. The atoms then move, by 5.6 amu^½ Å in mass-weighted distance, and give 1.39 eV to phonons, so the emission peaks at 2.59 eV. Of that relaxation, 0.39 eV is the correction for the cell's size, mostly for the ions' polarisation beyond it. The motion and its forces are only those within the cell. By the forces that set off that motion, the phonons' mean energy is 48 meV, and so the Huang–Rhys factor is 29. That makes the band 0.61 eV wide at half its height in the cold, and 0.71 eV at 300 K. The two states' parabolas cross 1.2 eV up, which is the classical barrier to capture without light. Any error in HSE06's gap passes into these energies. This capture is at the level (0/−1), 0.94 eV above the valence-band top and 3.98 eV below the conduction-band bottom. That isn't among the levels above, since the state at a charge of 0 misses being stable by 0.34 eV where it comes nearest. In that state the hole traps itself. 66% of its orbital is on one O, with 17% in all on two more O nearby. The first O's bond to Ti, of 1.84 Å, lengthens by 0.12 Å, and its 3 bonds to La, of 2.52 to 2.65 Å, lengthen by between 0.02 and 0.60 Å. The O moves 0.33 Å relative to those neighbours.", "These numbers aren't settled, and are only for information. With the Fermi level at the valence-band top, the formation energy came out at 7.26 eV at a charge of −2. Counted from the valence-band top, the runs put the level (−1/−2) at 4.51 eV.", "With the Fermi level at the valence-band top, the formation energy is 1.81 eV at a charge of 0. By these runs that charge is never stable.", "O₂ is taken as no richer than at 1000 K and 1 bar, and all else is at 0 K. With the Fermi level less than 0.59 eV above the valence-band top, or less than 2.16 eV below the conduction-band bottom, its energy is below zero, so it would form until it had pushed the Fermi level back.", "This Ti has no valence electron left to give once the defect's charge is −1, so at +1 and +3 the further holes are on the host's atoms, some of which may have formed a new bond. Only the nearest neighbours are listed, so longer bonds may be left out. In such a compound of Ta, HSE06's gap may be too wide as well as too narrow, and the levels' depths err with it. The edges' error also passes into the formation energies of charged states, and of those with a shallow or localised carrier.", "Another form of this crystal is 5 meV per atom lower, so this one may be unstable to a distortion that this supercell can't hold."]}, "run_times": {"this_property": ["Our DFT code, HSE06 single point with band energies (12 atoms, 36 k-points, bands at 6 k-points): 65 s on 16 vCPUs (AMD EPYC).", "Our DFT code, r²SCAN single point with band energies, 2 runs (12 atoms, 135 k-points): 10 s (bands at 4 k-points) and 17 s (bands at 15 k-points) on 4 vCPUs.", "Our DFT code, r²SCAN DFPT Γ-point phonons, permittivity and Born charges with their ground state (12 atoms, 48 k-points, further k-points of its own for the field's response): 23 s on 16 vCPUs (AMD EPYC).", "pydefect, finite-size charge corrections, 55 runs: 2 to 5 s each on 4 vCPUs, summing to 2.5 min.", "Our DFT code, r²SCAN single point, 8 runs (60 atoms, 1 k-point): from 36 s (charged cell) to 77 s (spin-polarised, charged cell) on 4 vCPUs (Intel Xeon), summing to 6.8 min.", "Its runs, timed or not, include those on the perfect crystal, and any on an element, but not those behind its hull of competing phases."]}}